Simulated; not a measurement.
{"formula": "Cm2B4O9", "space_group": "P-1", "property": "electric field gradients and quadrupole couplings", "method": {"name": "r²SCAN", "program": "dft", "known_error": "In our tests on 74 crystals, none a known magnet or with a U, 83 quadrupole couplings lay typically 10% from the measured ones, but small ones can be far off, and in four salts with nearly degenerate d orbitals Fe's Mössbauer splittings were mostly 1.6 to 3 times too large."}, "notes": ["The gradients are for atoms at rest. Vzz is the tensor's principal value of largest size. A coupling is the size of eQVzz/h, for the isotope's tabulated quadrupole moment Q (Stone, IAEA, INDC(NDS)-0833, 2021). A site's number counts its element's sites in the structure's order.", "Spin–orbit coupling is left out, which can move the gradients at and beside Cm. In our tests it moved some heavy elements' by next to nothing, and Bi's in Bi₂Se₃ by over half.", "The gradients are those of the magnetic state, whose order, uneven filling of the orbitals or slight distortion can give a site a gradient or an asymmetry that the structure's symmetry forbids. Where it makes a site's atoms differ, the largest is given. An NQR line leaves out the hyperfine field of that order, which would split it.", "The remaining notes are on the crystal's structure and ground state.", "Nearly all the compounds of Cm from which the hull is built are copies of like elements' compounds, so a missing competing phase is likelier than usual.", "The gap in r²SCAN is typically 20 to 30% too narrow, by our tests.", "With spin–orbit coupling a gap in r²SCAN is usually too narrow, so it needn't be nearer the real one than the gap without.", "r²SCAN can choose the wrong magnetic order, or give one to a crystal that really has none."], "caution": "Some of these results are doubtful; see the notes after them.", "values": {"sites": {"Cm1": {"Vzz_1e21_V_per_m2": null}, "Cm2": {"Vzz_1e21_V_per_m2": null}, "B1": {"Vzz_1e21_V_per_m2": 0.62, "asymmetry": 0.57, "Vzz_axis": "towards a neighbouring O", "isotope": "11B", "quadrupole_coupling_size_MHz": 0.604, "highest_NQR_line_MHz": 0.318}, "B2": {"Vzz_1e21_V_per_m2": 0.32, "asymmetry": 0.92, "Vzz_axis": "at 84° to its shortest bond (to O)", "isotope": "11B", "quadrupole_coupling_size_MHz": 0.31, "highest_NQR_line_MHz": 0.175}, "B3": {"Vzz_1e21_V_per_m2": 0.59, "asymmetry": 0.45, "Vzz_axis": "at 77° to its shortest bond (to O)", "isotope": "11B", "quadrupole_coupling_size_MHz": 0.575, "highest_NQR_line_MHz": 0.297}, "B4": {"Vzz_1e21_V_per_m2": 2.69, "asymmetry": 0.31, "Vzz_axis": "at 88° to its shortest bond (to O)", "isotope": "11B", "quadrupole_coupling_size_MHz": 2.64, "highest_NQR_line_MHz": 1.34}, "O1": {"Vzz_1e21_V_per_m2": 7.94, "asymmetry": 0.69, "isotope": "17O", "quadrupole_coupling_size_MHz": 4.91, "highest_NQR_line_MHz": 1.37}, "O2": {"Vzz_1e21_V_per_m2": -8.46, "asymmetry": 0.99, "isotope": "17O", "quadrupole_coupling_size_MHz": 5.24, "highest_NQR_line_MHz": 1.39}, "O3": {"Vzz_1e21_V_per_m2": 4.96, "asymmetry": 0.12, "isotope": "17O", "quadrupole_coupling_size_MHz": 3.07, "highest_NQR_line_MHz": 0.918}, "O4": {"Vzz_1e21_V_per_m2": 7.9, "asymmetry": 0.74, "isotope": "17O", "quadrupole_coupling_size_MHz": 4.89, "highest_NQR_line_MHz": 1.35}, "O5": {"Vzz_1e21_V_per_m2": -8.84, "asymmetry": 0.95, "isotope": "17O", "quadrupole_coupling_size_MHz": 5.47, "highest_NQR_line_MHz": 1.46}, "O6": {"Vzz_1e21_V_per_m2": 5.59, "asymmetry": 0.33, "isotope": "17O", "quadrupole_coupling_size_MHz": 3.46, "highest_NQR_line_MHz": 1.02}, "O7": {"Vzz_1e21_V_per_m2": 8.25, "asymmetry": 0.4, "isotope": "17O", "quadrupole_coupling_size_MHz": 5.11, "highest_NQR_line_MHz": 1.49}, "O8": {"Vzz_1e21_V_per_m2": 9.53, "asymmetry": 0.62, "isotope": "17O", "quadrupole_coupling_size_MHz": 5.9, "highest_NQR_line_MHz": 1.66}, "O9": {"Vzz_1e21_V_per_m2": -6.0, "asymmetry": 0.56, "isotope": "17O", "quadrupole_coupling_size_MHz": 3.71, "highest_NQR_line_MHz": 1.06}}}, "structure": {"cell": {"a": 6.265, "b": 6.579, "c": 7.597, "alpha": 101.99, "beta": 96.92, "gamma": 102.57}, "sites": [["Cm", "2i", 0.046, 0.0921, 0.2835], ["Cm", "2i", 0.386, 0.6777, 0.3573], ["B", "2i", 0.1273, 0.3573, 0.6549], ["B", "2i", 0.162, 0.6749, 0.9249], ["B", "2i", 0.2273, 0.3348, 0.9808], ["B", "2i", 0.4946, 0.1518, 0.1856], ["O", "2i", 0.0057, 0.7801, 0.0158], ["O", "2i", 0.0442, 0.5346, 0.7494], ["O", "2i", 0.0733, 0.8133, 0.4389], ["O", "2i", 0.2597, 0.2657, 0.7928], ["O", "2i", 0.2714, 0.5658, 0.0367], ["O", "2i", 0.277, 0.4061, 0.5277], ["O", "2i", 0.315, 0.8585, 0.8824], ["O", "2i", 0.3587, 0.2802, 0.1362], ["O", "2i", 0.4361, 0.0519, 0.3198]], "relaxed_in": "r²SCAN", "starting_structure": "a guess, made by putting other elements into another crystal's structure, with its cell estimated from like compounds, by learned potentials and a fit to DFT's volumes"}, "ground_state": {"method": "r²SCAN", "program": "dft", "energy_above_hull_meV_per_atom": 2, "magnetic_order": "antiferromagnetic"}, "notes_on_the_results": {"notes": ["In 10²¹ V/m², Vzz comes out as −17.7 (asymmetry 0.72) at Cm1 and +28.4 (asymmetry 0.65) at Cm2. That isn't given as a value, since the f shell may be partly filled, and this calculation can't be relied on for which of its orbitals are filled.", "By Löwdin's projections, B1's p orbital along the axis of Vzz holds 0.57 electrons, and the two across it 0.61 each on average; B3's p orbital along the axis of Vzz holds 0.56 electrons, and the two across it 0.60 each on average; B4's p orbital along the axis of Vzz holds 0.50 electrons, and the two across it 0.63 each on average. These counts move charge from anions to cations, so they compare only between sites with like neighbours, and to about 0.03 electron. In our tests an imbalance of under 0.2 electron followed the gradient poorly.", "Where the asymmetry is near 1, Vzz's sign and axis say little."]}, "run_times": {"this_property": ["r²SCAN single point with electric field gradients (30 atoms, 144 k-points, spin-polarised): 2.2 min on 16 vCPUs (Intel Xeon).", "r²SCAN single point (30 atoms, 144 k-points, spin-polarised): 2.6 min on 16 vCPUs (Intel Xeon).", "Together these used 77 vCPU-minutes."]}}